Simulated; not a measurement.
{"formula": "Y3AlO6", "space_group": "Cmc2_1", "property": "point defect", "of": {"defect": "Zr on Y's site", "site": ["Y", "4a", 0, 0.1032, 0]}, "method": {"name": "HSE06 supercell at one k-point, with the atoms held where r²SCAN left them after a search in PBEsol, and corrected for its size", "program": "VASP 6.6.1, with our DFT code for the band gap and the permittivities, and pydefect 0.10.1 for the correction", "known_error": "Twenty donors' levels were 0.13 eV from measured ones on average, but the eight deeper than 0.1 eV were 0.3 off and the worst 1.2."}, "notes": ["VASP then ran HSE06 on five of the defect's structures and on the perfect cell, with the atoms held. Those are the states that were stable in r²SCAN or might become so, with any other spin that lay lowest in PBEsol but that neither of the two could hold, and the hybrid hasn't tested any other charge. The valence-band top is the perfect cell's highest level, moved by r²SCAN's step from its k-point to the true top, and the gap of 6.1 eV is HSE06's by our DFT code.", "Only the nearest neighbours are listed, so longer bonds may be left out.", "The remaining notes are on the crystal's structure and ground state.", "The gap in r²SCAN is typically 20 to 30% too narrow, by our tests."], "caution": "Some of these results are doubtful; see the notes after them.", "structure": {"cell": {"a": 8.818, "b": 11.051, "c": 5.355}, "sites": [["Y", "4a", 0, 0.1032, 0], ["Y", "8b", 0.1927, 0.3941, 0.0447], ["Al", "4a", 0, 0.3056, 0.5813], ["O", "4a", 0, 0.2864, 0.2539], ["O", "4a", 0, 0.4548, 0.7065], ["O", "8b", 0.153, 0.238, 0.7453], ["O", "8b", 0.1605, 0.0157, 0.2738]], "relaxed_in": "r²SCAN", "starting_structure": "a calculated one from the Materials Project"}, "values": {"host_band_gap_eV": 6.08, "stable_charges": [1, 0, -2, -3], "further_charges_may_be_stable": true, "transition_levels": [{"charges": "+1/0", "above_valence_band_eV": 5.32, "below_conduction_band_eV": 0.75}, {"charges": "0/-2", "above_valence_band_eV": 5.76, "below_conduction_band_eV": 0.32}, {"charges": "-2/-3", "above_valence_band_eV": 5.97, "below_conduction_band_eV": 0.1}]}, "ground_state": {"method": "r²SCAN", "program": "our DFT code", "energy_above_hull_meV_per_atom": 15, "magnetic_order": "none"}, "notes_on_the_results": {"notes": ["Charges from +1 to −3 were calculated, in a supercell of 80 atoms whose images lie 10.3 Å apart. There, at one mean-value k-point, away from Γ, VASP relaxed 24 defect structures with PBEsol, and then, with r²SCAN, the best at each charge that the defect held. A relaxation stops, often at its first step in the second functional, once it is predicted to gain under 4 meV more in the first or 8 meV in the second, and that gain is counted. One that runs out of steps may have up to 50 meV left. The size correction (after Kumagai and Oba) uses a static permittivity of 12.8 to 13.7 by axis. Of two sites it is on the one that is lowest at a charge of +1, by 0.11 eV in PBEsol. Its other charges were started only there, and on another site its levels may differ.", "As the Fermi level rises through the gap, the defect's charge goes from +1 to 0, then −2, then −3. (+1/0) lies 5.32 eV above the valence-band top and 0.75 eV below the conduction-band bottom. (0/−2) lies 5.76 eV above the valence-band top and 0.32 eV below the conduction-band bottom. It takes more than one electron at once, but there the charge −1 lies 0.01 eV higher, so near that a negative U isn't shown. (−2/−3) lies 5.97 eV above the valence-band top and 0.10 eV below the conduction-band bottom.", "Counting from the valence-band top, the study from r²SCAN's energies, in the same gap, has (+1/0) at 4.69 eV; (0/−3) unsettled at 6.02 eV. That study's energy at a charge of 0 isn't plain r²SCAN's, whose self-interaction tends to spread a carrier. The trapped electron's energy is taken from its orbital, as calculated in the same structure without that carrier. Not all of that study's levels are settled.", "At a charge of +1, it has 7 O at 2.12 to 2.41 Å, where Y had 7 O at 2.26 to 2.44 Å. At a charge of 0, with one unpaired electron and 85% of the atoms' spin on one Zr, it has 7 O at 2.21 to 2.46 Å, where Y had 7 O at 2.26 to 2.44 Å. At a charge of −2, with one unpaired electron and 66% of the atoms' spin on two Y, it has 7 O at 2.07 to 2.35 Å, where Y had 7 O at 2.26 to 2.44 Å. At a charge of −3, it has 7 O at 2.04 to 2.37 Å, where Y had 7 O at 2.26 to 2.44 Å.", "With self-interaction taken out, the study in r²SCAN traps an electron 1.39 eV from the conduction-band bottom, at a charge of 0. Methods can differ by half an eV or more on such a carrier, even on one structure.", "Where Zr has a partly filled d or f shell, its levels are less sure, since its structures and spins come from semilocal functionals, and a hybrid too can misplace such a shell. That near the conduction-band bottom, and at so high a charge, (−2/−3) may not lie in the gap at all, given the error of the correction for the cell's size.", "In r²SCAN another spin lay about as low at a charge of −3. The hybrid may not have been run with that spin, so such a charge may be more stable than it seems here.", "In the study in r²SCAN, the last electron at a charge of −2 and −3 is bound hardly more deeply, if at all, than one that traps itself in the perfect crystal, which gains 0.61 eV with its self-interaction avoided. So it may belong or pass to the host, and those charges may not be stable. HSE06 often makes so wide a gap too narrow, by a few tenths of an eV or, in the widest, by over 2 eV, so levels may lie further from one edge or both than is given, and one just inside the true gap may be missed.", "The remaining notes are on the crystal's structure and ground state.", "Learned potentials relaxed some other structures of this formula and put them higher, and DFT didn't calculate them, so one may still be lower."]}, "run_times": {"this_property": ["Our DFT code, r²SCAN single point (20 atoms, 48 k-points): 19 s on 4 vCPUs (Intel Xeon Platinum 8488C).", "Our DFT code, HSE06 single point with band energies (20 atoms, 36 k-points, bands at 5 k-points): 1.9 min on 16 vCPUs (AMD EPYC).", "Our DFT code, r²SCAN single point with band energies (20 atoms, 90 k-points, bands at 4 k-points): 14 s on 4 vCPUs (AMD EPYC 9R45).", "Our DFT code, r²SCAN DFPT Γ-point phonons, permittivity and Born charges with their ground state (20 atoms, 48 k-points, further k-points of its own for the field's response): 39 s on 16 vCPUs (AMD EPYC).", "pydefect, finite-size charge corrections, 37 runs: 1 to 3 s each on 4 vCPUs, summing to 81 s.", "Its runs, timed or not, include those on the perfect crystal, and the semilocal search for the defect's structures."]}}